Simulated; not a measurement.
{"material": "amorphous Hf₅₄La₄₆ oxide", "family": "amorphous high-κ oxides", "design": {"base": "Hf", "second": "La", "second_percent": 46, "third": null, "third_percent": 0, "fourth": null, "fourth_percent": 0, "nitrogen": 0}, "nominal_atomic_percent": {"Hf": 19.49, "La": 16.61, "O": 63.9}, "method": "One cell of this glass, which learned potentials quenched from the melt and DFT then relaxed. One cell's values scatter about the glass's. Springs kept the hot anions from pairing. So fast a quench leaves more disorder than a real glass has, and the composition may really crystallise or unmix. VASP then calculated the cells in r²SCAN+rVV10 at one k-point, without spin. A cell counts as relaxed if no force is over 0.15 eV/Å. A learned potential proposes how the ions follow a strain or a field, and directions in which it slides are pinned. That can leave one cell's modulus a fifth too high. The moduli are Voigt's averages, an upper bound. Neighbours are counted within 1.32 times the cation's usual distance to its three nearest anions, and their means are over the cations. The mean bond length averages each kind of bond's median. The formation energy is from the elements' crystals and molecules, whose runs had their own cutoff and k-meshes, with no correction. The electrons' responses are plain r²SCAN's. The spectrum is of independent electrons on a finer mesh, with the empty bands raised by HSE06's shift. Tauc's line is fitted where α is 30,000 to 200,000 per cm, and no gap is given where it ends well below the cells' lowest transitions. The index is at 633 nm, from ε∞ in a finite field, with that spectrum's dispersion.", "check_against_measurements": {"summary": "Against measurements on dense films and bulk glasses of oxides and oxynitrides, this method's mean error, and its root-mean-square error in a change, were: density 1% low and 5% (45 cases); Young's modulus 18% low and 21% (29 cases); index 1% high and 3% (34 cases); dielectric constant κ 3% low and 37% (76 cases); Tauc gap 13% low and 23% (31 cases, and 1 with no value). Over amorphous materials of all sorts, they were 1% high and 2% for 50 bond lengths, and 1% high and 13% for 53 coordination numbers. No formation energy or thermal conductivity was compared.", "properties": {"density": {"bar": "met", "least_change_taken_as_resolved": "12%"}, "Young's modulus": {"bar": "missed, with an error in a change of 21% (23% among films), against a bar of 11% and 64% for predicting no change", "least_change_taken_as_resolved": "26%"}, "refractive index": {"bar": "missed, with an error in a change of 4.1% among films, against a bar of 3.5% and 19% for predicting no change", "least_change_taken_as_resolved": "7%"}, "dielectric constant κ": {"bar": "missed, with an error in a change of 37% (45% among films), against a bar of 15% and 90% for predicting no change", "least_change_taken_as_resolved": "57%"}, "Tauc gap": {"bar": "missed, with an error in a change of 23%, against a bar of 9% and 39% for predicting no change", "least_change_taken_as_resolved": "26%"}, "mean bond length": {"bar": "missed, with an error in a change of 2.7% among films, against a bar of 2% and 22% for predicting no change", "least_change_taken_as_resolved": "4%"}, "mean coordination number": {"bar": "missed, with an error in a change of 13% (15% among films), against a bar of 10% and 69% for predicting no change", "least_change_taken_as_resolved": "17%"}}}, "known_limit": "In the comparison with measurements, five of nine films with much La or Zr had a calculated κ of 1.6 to 1.8 times the measured one, though two of LaLuO₃ had a third too little. So a rise in κ that comes from adding either may not be real.", "atoms_in_the_cell": {"Hf": 19, "La": 16, "O": 62}, "density_g_per_cm3": 7.665, "youngs_modulus_gpa": 103.372, "mean_coordination": 6.514, "mean_bond_length_angstrom": 2.303, "formation_energy_ev_per_atom": -3.729, "static_dielectric_constant": 22.517, "refractive_index": 2.054, "tauc_gap_ev": 5.444, "bulk_modulus_gpa": 88.985, "shear_modulus_gpa": 39.564, "electronic_dielectric_constant": 4.095, "hse06_gap_between_levels_at_gamma_ev": 5.301, "failures": [], "structure_from_the_learned_potential": {"cubic_cell_side_angstrom": 11.328, "positions_angstrom": {"Hf": [[0.818, 2.302, 11.234], [8.158, 5.688, 1.666], [7.676, 4.856, 4.715], [10.615, 9.527, 10.362], [0.172, 10.338, 2.098], [10.02, 7.304, 7.124], [8.03, 1.97, 0.266], [3.533, 4.401, 6.955], [7.666, 7.069, 10.145], [4.802, 7.037, 10.787], [9.701, 10.973, 5.491], [6.239, 6.608, 7.187], [9.871, 1.242, 8.319], [5.466, 4.247, 1.1], [4.384, 9.467, 2.358], [2.04, 3.988, 3.475], [6.653, 1.071, 3.833], [4.65, 10.317, 7.002], [3.873, 1.804, 5.389]], "La": [[3.428, 1.301, 1.936], [0.187, 3.881, 6.647], [10.265, 2.342, 2.854], [1.9, 9.518, 4.898], [7.587, 9.821, 1.039], [5.014, 0.81, 10.157], [7.553, 8.473, 4.476], [9.85, 4.271, 9.734], [7.067, 2.376, 7.145], [2.051, 5.598, 0.566], [1.962, 7.326, 7.913], [2.58, 9.645, 10.833], [7.735, 9.887, 8.391], [1.849, 0.754, 8.143], [4.449, 6.382, 3.657], [10.869, 6.644, 3.756]], "O": [[9.062, 5.999, 11.155], [11.126, 0.432, 6.837], [5.308, 2.347, 0.641], [6.486, 6.288, 0.545], [0.035, 8.917, 3.553], [2.394, 10.323, 2.54], [5.588, 0.532, 5.648], [3.094, 0.054, 6.041], [3.313, 4.616, 5.002], [0.114, 2.157, 9.221], [6.346, 6.538, 5.048], [9.539, 2.997, 7.32], [9.521, 10.972, 9.438], [2.601, 1.589, 10.619], [0.875, 10.569, 9.649], [9.15, 4.656, 3.113], [0.598, 4.329, 10.718], [6.006, 6.243, 9.199], [3.124, 8.909, 6.798], [0.742, 0.835, 1.346], [8.321, 2.26, 9.51], [1.449, 3.34, 1.632], [4.324, 10.661, 0.543], [7.509, 3.867, 0.608], [6.182, 8.564, 2.633], [9.845, 10.376, 0.962], [9.347, 9.145, 6.189], [8.013, 10.833, 4.341], [2.969, 7.414, 10.032], [1.661, 5.97, 2.872], [3.924, 7.763, 1.199], [0.41, 7.353, 5.985], [0.616, 8.944, 0.54], [7.103, 0.251, 11.04], [4.762, 2.804, 7.066], [10.007, 2.453, 0.448], [10.89, 8.248, 8.733], [6.044, 0.025, 8.205], [5.421, 11.157, 2.821], [6.997, 4.759, 6.706], [4.286, 6.249, 7.112], [3.815, 4.471, 2.267], [8.011, 1.434, 2.25], [0.218, 4.009, 4.311], [7.66, 2.787, 4.824], [10.749, 0.231, 3.82], [3.787, 8.549, 4.067], [2.272, 2.66, 6.635], [3.651, 10.681, 8.783], [8.698, 8.723, 10.501], [6.519, 5.054, 2.902], [4.237, 5.08, 11.068], [8.75, 7.359, 2.594], [6.082, 8.777, 6.823], [5.018, 2.271, 3.762], [8.508, 0.434, 6.937], [10.507, 5.574, 7.957], [2.426, 2.021, 3.926], [9.058, 6.307, 5.409], [6.178, 8.537, 10.48], [8.102, 7.309, 8.128], [1.922, 5.026, 7.842]]}}, "structure_relaxed_by_dft": {"cubic_cell_side_angstrom": 11.269, "positions_angstrom": {"Hf": [[0.791, 2.307, 11.136], [8.146, 5.742, 1.661], [7.624, 4.819, 4.69], [10.537, 9.506, 10.384], [0.252, 10.341, 2.132], [9.935, 7.275, 7.135], [7.866, 1.947, 0.221], [3.507, 4.332, 6.974], [7.652, 7.056, 10.106], [4.795, 6.962, 10.652], [9.674, 10.874, 5.408], [6.19, 6.541, 7.187], [9.827, 1.188, 8.228], [5.515, 4.239, 1.079], [4.367, 9.417, 2.319], [2.035, 3.972, 3.47], [6.632, 1.066, 3.8], [4.628, 10.254, 6.954], [3.85, 1.82, 5.329]], "La": [[3.398, 1.32, 1.879], [0.126, 3.906, 6.627], [10.212, 2.395, 2.763], [1.907, 9.488, 4.915], [7.657, 9.936, 1.309], [4.969, 0.822, 10.071], [7.466, 8.406, 4.542], [9.703, 4.203, 9.746], [7.024, 2.325, 7.101], [2.06, 5.553, 0.555], [1.907, 7.245, 7.891], [2.562, 9.531, 10.729], [7.611, 9.871, 8.523], [1.853, 0.779, 8.094], [4.403, 6.348, 3.602], [10.821, 6.637, 3.779]], "O": [[9.083, 6.046, 11.123], [11.096, 0.353, 6.792], [5.555, 2.325, 0.579], [6.472, 6.341, 0.539], [11.265, 8.973, 3.636], [2.401, 10.315, 2.599], [5.571, 0.516, 5.558], [3.094, 0.065, 6.004], [3.398, 4.494, 4.993], [0.1, 2.164, 9.129], [6.266, 6.446, 5.044], [9.449, 2.957, 7.287], [9.458, 10.923, 9.413], [2.632, 1.716, 10.54], [0.842, 10.591, 9.675], [9.117, 4.677, 3.088], [0.552, 4.323, 10.678], [6.085, 6.033, 9.18], [3.083, 8.856, 6.803], [0.838, 0.852, 1.31], [8.174, 2.196, 9.416], [1.34, 3.348, 1.655], [4.204, 10.634, 0.527], [7.574, 3.933, 0.561], [6.145, 8.498, 2.646], [9.872, 10.426, 0.981], [9.339, 9.047, 6.092], [7.999, 10.722, 4.213], [2.905, 7.269, 9.999], [1.744, 5.976, 2.917], [3.944, 7.731, 1.146], [0.392, 7.217, 5.985], [0.623, 8.894, 0.593], [7.055, 0.141, 10.939], [4.686, 2.698, 7.116], [9.917, 2.39, 0.37], [10.82, 8.225, 8.731], [5.972, 0.086, 8.111], [5.472, 11.091, 2.699], [6.935, 4.693, 6.669], [4.236, 6.198, 7.165], [3.799, 4.353, 2.196], [7.971, 1.34, 2.172], [0.217, 4.036, 4.294], [7.641, 2.749, 4.744], [10.698, 0.33, 3.769], [3.781, 8.508, 4.042], [2.219, 2.658, 6.563], [3.614, 10.609, 8.736], [8.593, 8.739, 10.588], [6.492, 5.041, 2.854], [4.261, 5.011, 10.985], [8.73, 7.397, 2.619], [6.029, 8.712, 6.779], [5.005, 2.258, 3.692], [8.474, 0.387, 6.848], [10.369, 5.543, 7.989], [2.41, 1.995, 3.881], [8.991, 6.243, 5.416], [6.048, 8.466, 10.114], [8.034, 7.339, 8.088], [1.881, 4.964, 7.834]]}}, "run_times": ["melt and quench on the learned potential PET-MAD-S 1.6 (with VASP's single points, to correct its pressure), 6 runs (97 atoms): 4,872 to 12,311 s each on 4 vCPUs (AMD EPYC, Intel Xeon).", "r²SCAN+rVV10 relaxation in VASP, 6 runs (97 atoms): 567 to 5,102 s each on 16 vCPUs (AMD EPYC, Intel Xeon).", "r²SCAN response to a field in VASP, 4 runs (97 atoms): 1,496 to 4,645 s each on 16 vCPUs (AMD EPYC, Intel Xeon).", "r²SCAN+rVV10 force constants in VASP, 4 runs (97 atoms): 1,140 to 1,672 s each on 16 vCPUs (AMD EPYC, Intel Xeon).", "r²SCAN+rVV10 elastic constants in VASP, 6 runs (97 atoms): 1,439 to 3,985 s each on 16 vCPUs (AMD EPYC, Intel Xeon).", "HSE06 levels in VASP, 4 runs (97 atoms): 322 to 660 s each on 16 vCPUs (AMD EPYC, Intel Xeon).", "r²SCAN optical spectrum in VASP, 4 runs (97 atoms): 1,257 to 1,383 s each on 16 vCPUs (AMD EPYC)."]}